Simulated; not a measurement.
{"formula": "Pd2ZrSi", "space_group": "Cmcm", "property": "electric field gradients and quadrupole couplings", "method": {"name": "r²SCAN", "program": "our DFT code", "known_error": "In our tests on 74 crystals, 83 quadrupole couplings of various elements lay typically 10% from the measured ones, and within 25% four times in five, though small ones can be far off."}, "notes": ["The gradients are for atoms at rest. Vzz is the tensor's principal value of largest size. A coupling is the size of eQVzz/h, for the isotope's tabulated quadrupole moment Q (Stone, IAEA, INDC(NDS)-0833, 2021).", "The gradient at Pd is what is left of large parts that cancel. In our repeats of gradients over 0.3 × 10²¹ V/m² that passed our other checks, our DFT code's and VASP's sizes differed by over a quarter at 3 of 36 sites of Pd and 12 of 55 of Pt."], "caution": "Some of these results are doubtful; see the notes after them.", "structure": {"cell": {"a": 3.832, "b": 9.651, "c": 6.938}, "sites": [["Pd", "8f", 0, 0.1405, 0.0514], ["Zr", "4c", 0, 0.4407, 0.25], ["Si", "4c", 0, 0.7257, 0.25]], "relaxed_in": "r²SCAN", "starting_structure": "a guess, made by putting other elements into a known structure and scaling its cell"}, "values": {"sites": {"Pd": {"Vzz_1e21_V_per_m2": 3.48, "asymmetry": 0.83, "Vzz_axis": "along a", "isotope": "105Pd", "quadrupole_coupling_size_MHz": 55.5, "highest_NQR_line_MHz": 15.1}, "Zr": {"Vzz_1e21_V_per_m2": 3.72, "asymmetry": 0.43, "isotope": "91Zr", "quadrupole_coupling_size_MHz": 15.8, "highest_NQR_line_MHz": 4.59}, "Si": {"Vzz_1e21_V_per_m2": -0.9, "asymmetry": 0.94}}}, "ground_state": {"method": "r²SCAN", "program": "our DFT code", "energy_above_hull_meV_per_atom": 63, "magnetic_order": "none"}, "notes_on_the_results": {"notes": ["By Löwdin's projections, Pd's d orbitals hold 9.22 electrons, and dxy + dx²−y² − (dxz + dyz)/2 − dz² is −0.01, with z along the axis of Vzz. These counts move charge from anions to cations, so they compare only between sites with like neighbours, and to about 0.03 electron. A positive imbalance makes Vzz more positive, but uneven p orbitals, which aren't counted, often outweigh it.", "At Zr and Si, a coarser mesh of k-points may change the gradient by up to a quarter, or by 0.04 × 10²¹ V/m² where it is small.", "Where the asymmetry is near 1, Vzz's sign and axis say little."]}, "run_times": {"this_property": ["Our DFT code, r²SCAN single point with electric field gradients, 2 runs (8 atoms): 7 s (1,470 k-points) and 12 s (3,240 k-points) on 16 vCPUs (AMD EPYC).", "Our DFT code, r²SCAN single point (8 atoms, 750 k-points): 26 s on 4 vCPUs (AMD EPYC).", "Together these used 6.8 vCPU-minutes."]}}